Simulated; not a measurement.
{"formula": "LiCa2C3H", "space_group": "P4/mbm", "property": "effective masses", "method": {"name": "r²SCAN without spin–orbit coupling or phonons, as the bare bands' conductivity masses, averaged over each edge's carriers at 300 K", "program": "The DFT code and BoltzTraP2 26.3.1", "known_error": "In our tests against HSE06 with spin–orbit coupling, r²SCAN's mean masses were 8% off for the electrons of 12 semiconductors and 13% off for the holes of nine, which were mostly too light."}, "notes": ["A carrier's mass is the harmonic mean over directions.", "The distance to the next band is the least at one k-point, among the states within 0.1 eV of the edge.", "Coordinates of k are in the reciprocal axes of the conventional cell.", "The remaining notes are on the crystal's structure and ground state.", "The gap in r²SCAN is typically 20 to 30% too narrow, by our tests."], "values": {"electron_mass_mₑ": 1.1, "electron_masses_by_direction_mₑ": {"in the ab plane": 1.3, "along c": 0.86}, "electron_density_of_states_mass_mₑ": 2.1, "effective_density_of_conduction_states_at_300_K_per_cm3": 7.7e+19, "conduction_bottom_at": "near k = (0.07, 0.07, 0)", "distance_to_the_next_conduction_band_eV": 0.0, "hole_mass_mₑ": 0.38, "hole_masses_by_direction_mₑ": {"in the ab plane": 0.28, "along c": 1.5}, "hole_density_of_states_mass_mₑ": 0.47, "effective_density_of_valence_states_at_300_K_per_cm3": 8e+18, "valence_top_at": "Z", "distance_to_the_next_valence_band_eV": 1.9}, "structure": {"cell": {"a": 6.792, "c": 3.75}, "sites": [["Li", "2a", 0, 0, 0], ["Ca", "4h", 0.1815, 0.6815, 0.5], ["C", "2d", 0, 0.5, 0], ["C", "4g", 0.3624, 0.8624, 0], ["H", "2b", 0, 0, 0.5]], "relaxed_in": "r²SCAN", "starting_structure": "a measured one from the Crystallography Open Database"}, "ground_state": {"method": "r²SCAN", "program": "dft", "energy_above_hull_meV_per_atom": 0, "magnetic_order": "none"}, "run_times": {"this_property": ["r²SCAN single point with band energies, 2 runs (14 atoms, 48 k-points): 6 s (bands at 1 k-point) and 10 s (bands at 42 k-points) on 4 vCPUs (AMD EPYC).", "r²SCAN single point with band energies, 5 runs (14 atoms, 48 k-points): from 6 s (bands at 170 k-points) to 8 s (bands at 320 k-points) on 16 vCPUs (AMD EPYC), summing to 36 s.", "BoltzTraP2, band interpolation and Boltzmann transport (14 atoms, 4 bands, 553 irreducible k-points): 17 s on 4 vCPUs (AMD EPYC).", "Together these used 12 vCPU-minutes."]}}